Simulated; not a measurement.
{"material": "amorphous SiO₂/largely crystalline HfO₂ with an oxide layer of 50% Nb and 50% Tm", "family": "dipole layers between amorphous silica and largely crystalline hafnia", "design": {"dopant": "Tm", "codopant": "Nb", "share": 50}, "added_cations_1e14_per_cm2": {"Nb": 3.63, "Tm": 3.63}, "method": "Learned potentials made this structure. NEP89 quenched the two films, and PET-MAD relaxed them, and then, with every mass set to 25 u, melted the middle of the stack at 5000 K, held it at 3200 K for 4.5 ps, cooled it to 1400 K in 9 ps and then to 100 K, and relaxed it. r²SCAN in our DFT code at 500 eV (PAW, Γ point, dipole correction) then relaxed it for up to 12 steps, towards 0.12 eV/Å. Atoms tagged 0 stayed where the potentials put them, and those tagged 2 moved as one body. The undoped stacks' and crystalline oxides' values were calculated beforehand in our DFT code, with the same PAW files. A threshold shift is the vacuum step of a blank, which is the same stack with a layer of HfO₂, less this stack's. The learned potential is poor for open 4f shells, so it melted Lu in place of Tm, and only the DFT relaxation tells the two apart. There Tm is trivalent, with its 4f electrons held in the core, so their levels are left out of the gap.", "check_against_measurements": "This method missed its check: for six elements, differences between mean shifts were 0.32 V off, where 0.25 was allowed and predicting no change gives 0.44. That supports a large change's direction, and not its size. The other quantities are unchecked. No measured shift was compared for Nb. No measured shift was compared for Tm.", "limits": "There is no silicon channel, gate metal or fixed charge, and the layer was put at the interface by hand. The potentials have no explicit long-range electrostatics. PET-MAD's energies favour large dipoles more than r²SCAN's do, so it probably exaggerates differences between layers. The slab's free faces can set its gap. The melt's height is fixed by an assumed volume for each oxide, which the added thickness mostly repeats.", "note": "This is one small glass. Its step scatters from glass to glass by 0.6 to 1.2 V, depending on the layer, so only the mean of many is a prediction. A state's shares are as our DFT code divides it among the atoms, and another division would give other shares.", "caution": "Some of these results are doubtful; see the notes after them.", "zero_of_the_shifts": "The blank only adds HfO₂ to HfO₂, which should shift nothing, yet its vacuum step lies 0.26 ± 0.05 V from that of the stack with no layer, for an unknown cause. So the zero of these shifts is unsure by about that much, and those from the blank were mostly more negative than the measured ones. This layer's mean shift is negative from the blank and positive from the stack with no layer, so the calculation doesn't show which way it moves a threshold.", "threshold_shift_of_all_cells_V": {"mean": -0.153, "standard_error": 0.073, "cells": 128, "mean_from_the_stack_with_no_layer": 0.112}, "r2SCAN": {"vacuum_step_hafnia_less_silica_eV": -1.285, "slab_gap_eV": 3.566, "highest_filled_state_shares": {"O": 0.95, "Si": 0.0, "Hf": 0.04, "Nb": 0.01, "Tm": 0.0}, "lowest_empty_state_shares": {"O": 0.33, "Si": 0.01, "Hf": 0.02, "Nb": 0.61, "Tm": 0.03}, "threshold_shift_V": 0.518, "largest_force_left_eV_per_angstrom": 0.064, "dopants": {"Nb": {"effective_coordination_number": 4.54, "oxygen_bond_angstrom": 1.909, "share_of_its_oxygens_on_Si": 0.21, "share_of_its_oxygens_on_Hf": 0.53}, "Tm": {"effective_coordination_number": 5.54, "oxygen_bond_angstrom": 2.217, "share_of_its_oxygens_on_Si": 0.22, "share_of_its_oxygens_on_Hf": 0.61}}, "Si_O_Si_bridges": 43, "oxygens_on_one_Si": 10, "O_O_bonds": 0}, "structure_from_the_learned_potentials": {"cell_angstrom": [10.5, 10.5, 30.0], "elements": "O Si Si O O Si Si O O Si O O O O O O Si Si O O O O O Si O O O O O Si O O Si Si Si O O O O O Si O Si O O Si O Si O O O O O O Si Si Si O Si O Si O O O O O Si Si Si O O O O O Hf O O O O O Hf O Hf O Hf O O O O Hf O O O O O Hf O Hf Hf O Hf O O Hf Hf O O O O Hf O O Hf O O Hf Hf O Hf Hf O Hf Hf O O O Hf O O O O Hf O Hf O O Hf Hf O O O O O O O Nb O Tm O O O Nb Nb O Tm Nb O O O O O Tm O O Tm O O O", "tags": "100010010110110111110011000011111010011100101100100110011100101100100111222212212121221211222221122221211212112212211212111111212112211222111111111111111111111111111111", "positions_angstrom": [[0.783, 3.957, 10.749], [0.858, 0.258, 6.827], [0.683, 7.931, 6.479], [0.767, 7.976, 8.109], [4.389, 7.326, 18.113], [5.648, 7.048, 6.734], [1.409, 3.101, 6.892], [4.589, 6.122, 12.9], [6.904, 7.275, 5.681], [3.36, 1.942, 12.5], [8.334, 9.807, 12.066], [8.52, 2.298, 8.355], [9.284, 7.34, 16.929], [5.916, 10.491, 12.169], [2.857, 6.079, 8.199], [2.886, 0.529, 13.218], [3.204, 2.901, 15.384], [6.333, 1.551, 12.027], [0.184, 8.168, 12.056], [1.993, 8.954, 10.363], [10.346, 3.455, 6.634], [1.143, 9.414, 5.945], [10.472, 5.044, 16.155], [9.446, 8.86, 11.298], [4.306, 6.373, 6.078], [8.108, 4.556, 7.133], [7.948, 8.412, 7.766], [8.141, 2.042, 5.881], [8.33, 7.761, 10.94], [7.842, 2.739, 9.787], [9.451, 5.573, 11.748], [2.006, 6.479, 10.794], [5.454, 6.569, 11.632], [8.178, 8.204, 6.145], [6.746, 9.346, 11.423], [1.36, 10.481, 8.35], [1.685, 6.778, 5.951], [2.482, 2.09, 11.122], [6.553, 9.423, 9.803], [2.601, 8.1, 12.895], [8.206, 0.493, 6.435], [6.148, 6.028, 7.882], [4.975, 3.221, 17.764], [6.993, 0.261, 7.53], [3.183, 3.013, 13.754], [1.744, 7.887, 11.575], [1.627, 2.932, 8.479], [8.802, 3.104, 6.958], [9.992, 9.531, 9.943], [5.395, 8.51, 7.463], [6.852, 3.969, 9.384], [8.912, 3.152, 10.947], [4.565, 6.565, 10.266], [9.749, 0.4, 6.949], [2.838, 5.842, 6.605], [2.035, 3.247, 10.046], [8.258, 6.164, 10.887], [6.81, 5.698, 11.418], [6.639, 9.308, 8.198], [1.596, 1.596, 6.259], [10.02, 4.055, 11.732], [2.412, 4.269, 6.319], [5.984, 8.052, 11.979], [6.909, 1.648, 10.493], [9.667, 7.594, 5.956], [8.064, 9.692, 5.44], [3.166, 5.893, 9.791], [0.899, 9.18, 9.2], [7.376, 5.182, 8.45], [8.502, 5.916, 9.312], [4.506, 10.378, 16.895], [3.265, 4.297, 10.018], [4.52, 6.582, 22.748], [4.19, 8.331, 24.559], [3.041, 10.082, 24.133], [6.999, 4.832, 24.513], [9.69, 6.32, 19.324], [9.443, 8.334, 24.556], [7.041, 10.085, 22.554], [9.688, 0.334, 18.19], [0.378, 1.332, 23.027], [8.31, 1.931, 19.885], [5.634, 4.831, 23.035], [2.024, 1.782, 15.678], [3.044, 3.081, 24.131], [1.746, 4.837, 24.509], [8.243, 4.576, 20.646], [7.047, 6.576, 22.552], [5.954, 1.36, 20.962], [3.029, 10.116, 20.807], [4.517, 3.082, 22.74], [4.516, 10.084, 22.749], [9.769, 6.585, 22.744], [1.745, 1.332, 24.499], [9.442, 4.837, 24.56], [10.167, 10.116, 19.962], [4.67, 6.158, 15.647], [8.297, 6.582, 24.136], [5.632, 1.334, 23.038], [9.44, 1.328, 24.555], [8.296, 3.083, 24.142], [4.58, 2.748, 16.222], [1.792, 3.086, 22.547], [2.671, 3.278, 20.334], [4.653, 6.606, 20.039], [7.048, 3.082, 22.555], [5.481, 4.807, 20.88], [9.768, 3.086, 22.751], [0.068, 1.312, 20.952], [8.406, 1.753, 17.686], [9.762, 10.082, 22.738], [7.001, 8.332, 24.505], [9.938, 3.243, 20.161], [1.792, 10.079, 22.546], [1.796, 6.581, 22.547], [6.755, 3.18, 20.382], [6.055, 6.42, 17.064], [4.186, 1.336, 24.559], [8.072, 6.767, 20.494], [3.044, 6.581, 24.134], [2.964, 5.379, 19.73], [0.407, 3.302, 15.111], [1.321, 6.692, 20.136], [3.078, 7.868, 20.48], [0.624, 4.828, 20.956], [7.422, 0.706, 15.888], [0.383, 4.836, 23.032], [1.677, 10.049, 19.353], [1.749, 8.334, 24.504], [9.393, 2.299, 15.895], [0.378, 8.331, 20.913], [8.296, 10.081, 24.135], [6.998, 1.336, 24.514], [6.51, 10.014, 20.285], [2.276, 7.047, 15.428], [4.189, 4.828, 24.554], [0.382, 8.335, 23.028], [5.63, 8.333, 23.035], [10.463, 9.554, 14.562], [5.846, 8.15, 20.964], [1.184, 2.976, 19.216], [6.98, 0.025, 18.359], [4.58, 9.919, 19.571], [6.713, 8.223, 16.506], [9.294, 3.598, 18.252], [1.54, 0.15, 14.568], [2.32, 4.162, 15.872], [8.77, 0.852, 14.202], [6.729, 6.553, 19.103], [6.49, 2.807, 18.224], [1.93, 9.69, 16.196], [9.249, 5.574, 17.446], [3.847, 7.323, 14.268], [0.322, 1.451, 13.914], [3.111, 9.141, 17.967], [6.237, 9.984, 16.697], [3.128, 1.491, 21.064], [4.887, 2.26, 12.111], [8.356, 8.916, 20.255], [1.563, 7.264, 18.103], [3.975, 2.735, 18.902], [2.937, 5.814, 17.119], [4.723, 8.769, 14.704], [10.376, 3.832, 13.287], [0.535, 8.051, 16.079], [7.415, 1.951, 13.124], [7.586, 5.191, 16.727], [4.88, 4.84, 17.819]]}, "structure_after_r2SCAN": {"cell_angstrom": [10.5, 10.5, 30.0], "elements": "O Si Si O O Si Si O O Si O O O O O O Si Si O O O O O Si O O O O O Si O O Si Si Si O O O O O Si O Si O O Si O Si O O O O O O Si Si Si O Si O Si O O O O O Si Si Si O O O O O Hf O O O O O Hf O Hf O Hf O O O O Hf O O O O O Hf O Hf Hf O Hf O O Hf Hf O O O O Hf O O Hf O O Hf Hf O Hf Hf O Hf Hf O O O Hf O O O O Hf O Hf O O Hf Hf O O O O O O O Nb O Tm O O O Nb Nb O Tm Nb O O O O O Tm O O Tm O O O", "tags": "100010010110110111110011000011111010011100101100100110011100101100100111222212212121221211222221122221211212112212211212111111212112211222111111111111111111111111111111", "positions_angstrom": [[0.716, 4.042, 10.686], [0.858, 0.258, 6.827], [0.683, 7.931, 6.479], [0.767, 7.976, 8.109], [3.934, 6.92, 17.893], [5.648, 7.048, 6.734], [1.409, 3.101, 6.892], [4.351, 6.082, 12.704], [6.904, 7.275, 5.681], [3.19, 1.753, 12.336], [8.265, 9.754, 11.963], [8.52, 2.298, 8.355], [8.913, 6.918, 16.462], [5.871, 10.428, 12.152], [2.857, 6.079, 8.199], [2.716, 0.315, 12.94], [2.95, 2.438, 15.206], [6.2, 1.508, 11.928], [0.081, 7.999, 11.876], [1.971, 8.973, 10.383], [10.346, 3.455, 6.634], [1.143, 9.414, 5.945], [10.247, 4.656, 15.92], [9.362, 8.783, 11.196], [4.306, 6.373, 6.078], [8.108, 4.556, 7.133], [7.948, 8.412, 7.766], [8.141, 2.042, 5.881], [8.216, 7.689, 10.936], [7.794, 2.698, 9.764], [9.337, 5.463, 11.832], [2.069, 6.491, 10.816], [5.388, 6.531, 11.562], [8.178, 8.204, 6.145], [6.676, 9.276, 11.395], [1.36, 10.481, 8.35], [1.685, 6.778, 5.951], [2.296, 2.028, 11.005], [6.496, 9.379, 9.788], [2.331, 8.188, 12.985], [8.206, 0.493, 6.435], [6.148, 6.028, 7.882], [4.631, 2.84, 17.504], [6.993, 0.261, 7.53], [2.992, 2.766, 13.619], [1.682, 7.876, 11.551], [1.627, 2.932, 8.479], [8.802, 3.104, 6.958], [9.946, 9.497, 9.885], [5.395, 8.51, 7.463], [6.852, 3.969, 9.384], [8.887, 3.052, 10.906], [4.598, 6.549, 10.149], [9.749, 0.4, 6.949], [2.838, 5.842, 6.605], [1.963, 3.273, 10.028], [8.192, 6.081, 10.927], [6.732, 5.635, 11.449], [6.639, 9.308, 8.198], [1.596, 1.596, 6.259], [9.967, 3.965, 11.697], [2.412, 4.269, 6.319], [5.903, 7.997, 11.979], [6.817, 1.605, 10.407], [9.667, 7.594, 5.956], [8.064, 9.692, 5.44], [3.174, 5.873, 9.775], [0.899, 9.18, 9.2], [7.376, 5.182, 8.45], [8.502, 5.867, 9.353], [4.051, 10.047, 16.697], [3.228, 4.286, 10.045], [3.953, 6.206, 22.42], [3.623, 7.956, 24.231], [2.475, 9.706, 23.805], [6.432, 4.456, 24.185], [9.217, 5.967, 18.932], [8.876, 7.959, 24.228], [6.475, 9.71, 22.225], [9.196, -0.084, 17.879], [-0.189, 0.957, 22.698], [7.866, 1.57, 19.578], [5.068, 4.456, 22.706], [1.802, 1.276, 15.393], [2.478, 2.706, 23.802], [1.18, 4.462, 24.181], [7.782, 4.214, 20.367], [6.481, 6.2, 22.223], [5.471, 0.994, 20.635], [2.488, 9.73, 20.509], [3.951, 2.706, 22.412], [3.949, 9.709, 22.42], [9.202, 6.21, 22.415], [1.178, 0.957, 24.171], [8.875, 4.462, 24.231], [9.637, 9.719, 19.648], [4.423, 5.886, 15.417], [7.731, 6.207, 23.808], [5.066, 0.959, 22.71], [8.873, 0.952, 24.226], [7.729, 2.708, 23.813], [4.337, 2.263, 15.994], [1.225, 2.71, 22.219], [2.354, 2.882, 20.08], [4.158, 6.241, 19.826], [6.481, 2.707, 22.227], [4.905, 4.375, 20.581], [9.201, 2.711, 22.423], [-0.423, 0.909, 20.628], [7.948, 1.352, 17.383], [9.195, 9.707, 22.41], [6.434, 7.956, 24.177], [9.532, 2.856, 19.836], [1.225, 9.704, 22.218], [1.23, 6.206, 22.218], [6.312, 2.801, 20.08], [5.719, 6.046, 16.95], [3.62, 0.961, 24.231], [7.705, 6.36, 20.23], [2.477, 6.206, 23.806], [2.465, 5.016, 19.404], [0.189, 2.842, 14.978], [0.83, 6.318, 19.797], [2.536, 7.503, 20.188], [0.047, 4.524, 20.636], [7.028, 0.324, 15.584], [-0.184, 4.461, 22.704], [1.148, 9.635, 19.05], [1.182, 7.959, 24.175], [9.1, 1.895, 15.672], [-0.21, 7.9, 20.59], [7.729, 9.706, 23.807], [6.432, 0.961, 24.186], [5.97, 9.663, 19.909], [2.03, 6.596, 15.128], [3.622, 4.452, 24.226], [-0.185, 7.96, 22.7], [5.064, 7.958, 22.706], [10.144, 9.205, 14.24], [5.237, 7.84, 20.66], [0.837, 2.61, 18.998], [6.439, -0.257, 18.018], [4.024, 9.578, 19.263], [6.341, 7.882, 16.582], [8.914, 3.226, 17.952], [1.308, -0.292, 14.193], [2.047, 3.622, 15.83], [8.496, 0.558, 13.991], [6.241, 6.125, 18.968], [6.154, 2.516, 17.942], [1.648, 9.203, 15.783], [8.901, 5.187, 17.099], [3.666, 7.104, 14.183], [0.092, 1.089, 13.653], [2.646, 8.734, 17.701], [5.734, 9.603, 16.292], [2.665, 1.093, 20.835], [4.708, 2.11, 11.926], [7.81, 8.541, 19.928], [1.103, 6.893, 17.755], [3.669, 2.347, 18.676], [2.533, 5.414, 16.908], [4.652, 8.525, 14.664], [10.347, 3.594, 13.201], [0.191, 7.579, 15.618], [7.261, 1.94, 13.023], [7.205, 4.823, 16.453], [4.462, 4.445, 17.506]]}, "notes_on_the_results": {"known_limit": "Where our DFT code holds a lanthanide's 4f shell in the core, it uses pslibrary's PAW files with an added f projector. That projector was set by agreement with VASP, so a repeat in VASP isn't wholly independent. "}, "run_times": ["melt and quench of 2 cells with the learned potential PET-MAD, 64 runs (168 atoms): 2,195 to 6,364 s each on 4 vCPUs (AMD EPYC, Intel Xeon).", "r²SCAN relaxation in our DFT code, 128 runs (168 atoms): 156 to 834 s each on 16 vCPUs (AMD EPYC, Intel Xeon).", "HSE06 single point in our DFT code, 4 runs (168 atoms): 662 to 961 s each on 16 vCPUs (AMD EPYC)."]}